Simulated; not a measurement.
{"formula": "InNpBr4", "space_group": "C2/c", "property": "effective masses", "method": {"name": "r²SCAN+rVV10 without spin–orbit coupling or phonons, as the bare bands' conductivity masses, averaged over each edge's carriers at 300 K", "program": "The DFT code and BoltzTraP2 26.3.1"}, "notes": ["A carrier's mass is the harmonic mean over directions.", "The distance to the next band is the least at one k-point, among the states within 0.1 eV of the edge.", "A density-of-states mass is that of one band with both spins which would hold as many carriers.", "The moments are held in their order, which a real crystal may have lost at 300 K. Another order, even of nearly the same energy, can halve or double a heavy mass.", "Values are capped at 50 mₑ. A heavier mass is only rough, and the interpolation's noise can make it far too light.", "In reality an actinide's 5f bands are much changed by spin–orbit coupling and by correlation, which are left out, so the figures for any edge that is made of them are only a rough guide.", "Coordinates of k are in the reciprocal axes of the conventional cell.", "The remaining notes are on the crystal's structure and ground state.", "A partly filled 5f shell has several states in r²SCAN, and a calculation can end in one that is up to 0.1 eV per atom above the lowest, with another gap and another ranking of the magnetic orders.", "The ground state's moments on neptunium are the spins alone, without the orbital moments that spin–orbit coupling brings. The real moments on neptunium, and their order, may be quite different, or they may vanish.", "r²SCAN puts the filled 5f levels of neptunium too high and the empty ones too low, so the real gap may be much wider than r²SCAN's, as it was by 1.5 to 2 eV in our tests of three dioxides.", "r²SCAN+rVV10 can choose the wrong magnetic order, or give one to a crystal that really has none."], "caution": "Some of these results are doubtful; see the notes after them.", "structure": {"cell": {"a": 9.806, "b": 15.175, "c": 7.305, "beta": 127.63}, "sites": [["In", "4e", 0, 0.1454, 0.25], ["Np", "4e", 0, 0.5874, 0.25], ["Br", "8f", 0.1633, 0.2806, 0.6721], ["Br", "8f", 0.2307, 0.4659, 0.2332]], "relaxed_in": "r²SCAN+rVV10", "starting_structure": "a calculated one from the Alexandria database"}, "values": {"electron_mass_mₑ": "over 50", "electron_masses_by_direction_mₑ": {"along c": 35, "normal to the bc plane": "over 50", "along b": "over 50"}, "electron_density_of_states_mass_mₑ": 18, "effective_density_of_conduction_states_at_300_K_per_cm3": 2e+21, "conduction_bottom_at": "Γ", "distance_to_the_next_conduction_band_of_its_spin_eV": 0.0, "distance_to_the_conduction_bottom_of_the_other_spin_eV": 0.79, "hole_mass_mₑ": 7.2, "hole_masses_by_direction_mₑ": {"along c": 3.1, "normal to the bc plane": 20, "along b": 22}, "hole_density_of_states_mass_mₑ": 6.2, "effective_density_of_valence_states_at_300_K_per_cm3": 3.9e+20, "valence_top_at": "near k = (0.3, 0.07, 0.09)", "distance_to_the_next_valence_band_of_its_spin_eV": 0.0, "distance_to_the_valence_top_of_the_other_spin_eV": 0.67}, "ground_state": {"method": "r²SCAN+rVV10", "program": "dft", "energy_above_hull_meV_per_atom": 76, "magnetic_order": "ferromagnetic", "kind_of_order_is_decided_in_this_method": false}, "notes_on_the_results": {"notes": ["The conduction band comes within 0.02 eV of its bottom at a point near k = (0.3, 0.07, 0.09) too.", "Electrons, whose edge lies at Γ: 35.4 mₑ along c, 330 normal to the bc plane and 430 along b, with a harmonic mean of 89. Their band comes within 0.02 eV of that edge at a point near k = (0.3, 0.07, 0.09), where the gap counts as direct. Their density-of-states mass, that of one band with both spins which would hold as many carriers as all their valleys do, is 18.4 mₑ. At the edge's own wavevector, the next band of its spin lies 0.03 eV higher. Among the states within 0.1 eV of the edge, that vertical distance falls to zero. The other spin's edge lies about 0.79 eV higher.", "HSE06 puts the conduction bottom near k = (0.67, 0, −0.33), so the electrons' masses may differ from these.", "HSE06 puts the valence top at zone-boundary point k = (0.5, 0.5, −0.5), so the holes' masses may differ from these.", "The gap of these bands, 1.73 eV, is well under HSE06's, 3.22, so their edges may be other states than the real ones, or have other shapes.", "The remaining notes are on the crystal's structure and ground state.", "The magnetic order is undecided, since the lowest states are too close to rank with confidence.", "The gap depends on the order: in r²SCAN+rVV10 and on the same k-points, another state, with opposed spins and no net moment, has a gap that is 0.10 eV wider."], "on_the_method": {"known_error": "We have no test on magnets or on bands as narrow as its electrons' and holes', whose masses depend strongly on the functional, and whose real carriers often hop as small polarons."}}, "run_times": {"this_property": ["r²SCAN+rVV10 single point with band energies, 6 runs (12 atoms, 96 k-points, spin-polarised): from 57 s (bands at 48 k-points) to 4.0 min (bands at 320 k-points) on 16 vCPUs, summing to 14 min.", "BoltzTraP2, band interpolation and Boltzmann transport (12 atoms, 14 bands, 331 irreducible k-points): 6 s on 4 vCPUs (AMD EPYC).", "Together these used 3.7 vCPU-hours."]}}